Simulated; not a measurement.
{"formula": "K3Cd4F12", "space_group": "Im-3", "property": "orbital make-up of the electronic states", "method": {"name": "r²SCAN, with Löwdin's projections of the states", "program": "our DFT code", "known_error": "In our tests on 61 crystals, our DFT code and VASP agreed within 0.05 eV on a centre and 1 point on a share nine times in ten, but another choice of orbitals often changes a share by 10 to 60% of itself, and typically moves a centre by 0.1 eV, or by 0.3 for an early metal's d and 0.7 for a metal's p."}, "notes": ["Our DFT code projects the states on free atoms' orbitals, made orthogonal by Löwdin's method, and our own script averages over energy, so counts and shares are approximate.", "A shell's centre is the mean energy of the middle 80% of its filled states, over all its element's atoms, and its marks are the means around their 10% and 90% points. Its count includes its share of the bonds, so a formally empty shell has one too.", "What a shell has below the lowest energy that is counted, as in the 2s bands of N, O and F, is left out, so its count can be short.", "In our tests against measurement (in arXiv:1505.05245 and arXiv:2007.11150), r²SCAN put the d states of Zn and Cd 1.6 to 3.2 eV too high.", "Energies are from the Fermi level, and states are counted down to −12 eV, or −17 for K 3p and Cd 4d. A shell may have gaps between its marks, so its centre is a mean and needn't be a level. Weight in a distant band can pull a mark far out, and the centre too.", "Densities of states are of both spins, and are converged to about 5%, except beside narrow peaks and in dips. Those at the Fermi level are averaged over about 0.1 eV, so beside a steep edge they take in its tail.", "The empty d shell of K isn't projected on, though those of Ca, Sr and Ba are. So the other atoms' figures take in part of that weight, and can read up to about a fifth higher than they would beside one of those three.", "The rest of the states lies in shells that aren't named, such as most elements' outer s, or in no orbital, as between the atoms. Most metals' empty p shells aren't projected on, so their neighbours' counts and shares take in part of that weight."], "caution": "The crystal's structure or ground state is in some doubt; see the notes after the results.", "values": {"filled_shells": {"K 3p": {"electrons_per_atom": 6.0, "centre_eV": -10.29, "lower_mark_eV": -10.4, "upper_mark_eV": -10.2}, "Cd 4d": {"electrons_per_atom": 9.9, "centre_eV": -5.27, "lower_mark_eV": -6.2, "upper_mark_eV": -2.7}, "F 2p": {"electrons_per_atom": 5.8, "centre_eV": -1.86, "lower_mark_eV": -4.4, "upper_mark_eV": -1.0}}, "states_at_the_fermi_level_per_eV_per_atom": 0.33, "mean_states_per_eV_per_atom_in_ranges_from_the_fermi_level": {"−1.5 to 0 eV": 1.02, "−0.3 to 0 eV": 0.34, "0 to 0.3 eV": 0.18, "0 to 1.5 eV": 0.035}, "shares_at_the_fermi_level_percent": {"F 2p": 74, "Cd 4d": 26, "the rest": 1}, "states_at_the_fermi_level_per_eV_per_atom_of_its_element": {"Cd 4d": 0.4, "F 2p": 0.39}}, "structure": {"cell": {"a": 8.621}, "sites": [["K", "6b", 0, 0.5, 0.5], ["Cd", "8c", 0.25, 0.25, 0.25], ["F", "24g", 0, 0.2346, 0.2872]], "relaxed_in": "r²SCAN", "starting_structure": "a calculated one from the Alexandria database"}, "ground_state": {"method": "r²SCAN", "program": "our DFT code", "energy_above_hull_meV_per_atom": 16, "magnetic_order": "none"}, "notes_on_the_results": {"notes": ["Within 1.5 eV of the Fermi level the density of states, per eV and atom and averaged over about 0.1 eV, is highest (3.75) at −1.45 eV. It stays above half of that from −1.93 to −1.18 eV, which reaches beyond those 1.5 eV. Within 1.5 eV of the Fermi level it is lowest (0.000) at the upper end of that range.", "The remaining notes are on the crystal's structure and ground state.", "By the formula's charges, its anions' p bands have holes, which r²SCAN tends to spread too far. A real crystal would probably trap those, on single anions or between two, and so have a gap."]}, "run_times": {"this_property": ["Our DFT code, r²SCAN single point with density of states (19 atoms, 6×6×6 k-mesh, 11×11×11 k-mesh for the density of states): 33 s on 16 vCPUs (Intel Xeon)."]}}